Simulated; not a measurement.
{"formula": "YPd2Cu2Ag", "space_group": "Imm2", "property": "Bader charges", "method": {"name": "r²SCAN, with Bader's analysis of the density", "program": "our DFT code", "known_error": "In our tests on over 100 crystals, our DFT code's and VASP's mean charges of an element differed by 0.01 e in the median, and by about 0.3 e at most, in perchlorates, where our DFT code's match a calculation with all the electrons."}, "notes": ["A Bader charge is not an oxidation state: in a salt it's usually smaller, and in an alloy it also counts how the atoms share the space.", "Our own script averages the atoms' charges, and gives any maximum of the density on a bond between two like atoms of a non-metal or metalloid to those atoms.", "Electrons between the atoms, as in an electride, count as an atom's unless the density has a maximum there."], "values": {"mean_charges_e": {"Y": 1.77, "Pd": -0.67, "Cu": -0.1, "Ag": -0.23}, "mean_basin_volumes_Å3": {"Y": 14.3, "Pd": 18.2, "Cu": 13.5, "Ag": 19.1}}, "structure": {"cell": {"a": 4.988, "b": 5.427, "c": 7.167}, "sites": [["Y", "2a", 0, 0, 0], ["Pd", "4d", 0, 0.2498, 0.3719], ["Cu", "4c", 0.2508, 0, 0.6183], ["Ag", "2b", 0, 0.5, 0.757]], "relaxed_in": "r²SCAN", "starting_structure": "a calculated one, made by putting other elements into a structure from the Materials Project or the Crystallography Open Database and relaxing it with the learned potential PET-OMat"}, "ground_state": {"method": "r²SCAN", "program": "our DFT code", "energy_above_hull_meV_per_atom": 0, "magnetic_order": "none"}, "run_times": {"this_property": ["Our DFT code, r²SCAN single point with Bader charges (6 atoms, 10×10×10 k-mesh): 53 s on 4 vCPUs (AMD EPYC)."]}}